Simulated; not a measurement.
{"fragment": "CCHC(CHC)CHC", "formula": "C7H3", "face": "Ni(111)", "about": "Part of a network of reactions for the thermal atomic layer deposition of Ni on itself. The slab was cut from the crystal at rev-vdW-DF2's lattice (a = 3.497 Å), and is 6.1 Å thick, with its lowest 50% of atoms held. It's a magnet in rev-vdW-DF2, with up to 0.7 μB on an atom, and the learned potentials that proposed its structures take no spin. In rev-vdW-DF2's tests of this slab with Cl, CO and an adatom, a finer k-mesh than the energies' moved an energy of adsorption by up to 0.01 eV (0.8%), a wider cell (where the site was the same) by 0.007 eV (0.4%), and more held layers by 0.01 eV (0.6%), where the percentages are of those energies' mean size. r²SCAN+rVV10 makes the clean slab a stronger magnet than rev-vdW-DF2 does (0.81 μB an atom against 0.65), and can stand apart on it: counted from CH₄ and H₂, it puts a C atom 0.48 eV higher, against at most 0.13 on the pure metals without spin.", "method": "Plane-wave PAW DFT. rev-vdW-DF2 made the structures and vibrations, from starts that learned potentials proposed, and r²SCAN+rVV10, optB88-vdW and RPBE are single points on those structures. optB88-vdW is close kin to rev-vdW-DF2, so their agreement shows little, and RPBE has no dispersion, so it binds large fragments too weakly. A star marks what is adsorbed. Each fragment is alone in its cell on a clean face, where a film that grows is crowded and rough. Energies are electronic, with no zero-point energy unless they say so. The slab is Ni64, with its lowest 32 atoms held, in a cell of 0.85 nm² by 22.5 Å, with a dipole correction. Its k-mesh is 2×2 shifted for structures and 3×3 shifted for energies, which are extrapolated from a Gaussian smearing of 0.2 eV. Each energy had a search for lower electronic states. rev-vdW-DF2's also tested for a magnet, and the other methods have spin only where it found one. Free molecules and solids were relaxed in rev-vdW-DF2 too, in cells and meshes of their own, and each method has one cutoff for them and the slab. Atoms count as bonded within 1.22 times the sum of their covalent radii plus 0.1 Å, and hollows of different stacking aren't told apart. Wavenumbers are with the slab held still, so by the reduced mass the stretch of a bond to one of its atoms is too low, by up to about half where that atom is much the lighter.", "search": "The learned potential PET-MAD relaxed 112 starts, which were made by docking it at random sites. It then tried 96 changes to the lowest. Another learned potential relaxed 144 more starts. DFT relaxed 4 of the proposed structures.", "known_errors": ["Against 9 binding energies of H, O and small molecules on Ru, Rh and Ir, derived from measurements, the mean absolute error was 0.33 eV (29% of the mean size) in rev-vdW-DF2, 0.49 (43%) in r²SCAN+rVV10, 0.33 (29%) in optB88-vdW and 0.29 (25%) in RPBE. In rev-vdW-DF2, all of them were too strong. RPBE's error is mostly that of NH₃ and two alkanes, which it binds too weakly or not at all. In rev-vdW-DF2, 7 differences between them of over 0.2 eV (0.61 on average) were 25% off, and 100% had the right sign. So rev-vdW-DF2 missed our pass mark (0.2 eV and 25%, with differences under 50% off and 85% right in sign). Trends between faces are barely tested. No measured case had a halogen, a precursor or a large ligand, or was on Mo or a compound.", "A random 75 early fragments were searched again, about three times as hard and from another seed. In rev-vdW-DF2 that found a state over 0.1 eV lower (3% of a mean formation energy) in 6 of them, by at most 0.8 eV. The larger ones among them had had about 50 to 65 starts on PET-MAD, where later ones have 112."], "first_starts_that_became_something_else_on_PET-MAD": {"CHCC(CHC)CHC*": 8, "cyclo[C(CHC)CHCCCH]*": 7, "[C][CH][C]12[CH][C]1[CH]2[C]*": 3, "cyclo[C(CHC)CH(C)CCH]*": 2, "others": 2}, "formation_energy_eV": {"reaction": "7 CH4(g) → CCHC(CHC)CHC* + 12.5 H2(g)", "rev-vdW-DF2": 8.57, "r²SCAN+rVV10": 9.72, "optB88-vdW": 8.76, "RPBE": 11.25, "range": "2.68 eV, 28% of their mean size (1.15 eV without RPBE)", "signs": "agree"}, "in_rev-vdW-DF2": {"bonded": "C to 3 Ni (×3); C to 1 Ni (×3)", "bonds_to_the_slab_Å": {"C1–Ni(s)": [1.83, 1.86, 1.91], "C2–Ni(s)": [2.05], "C5–Ni(s)": [2.04], "C7–Ni(s)": [1.84, 1.86, 1.91], "C8–Ni(s)": [2.05], "C10–Ni(s)": [1.83, 1.86, 1.91]}, "own_bonds_Å": {"C1–C2": 1.42, "C2–C4": 1.47, "C4–C5": 1.47, "C5–C7": 1.42, "C4–C8": 1.47, "C8–C10": 1.42}, "bader_charge_e": -1.34, "bader_charges_e": {"C1": -0.42, "C2": -0.08, "C4": -0.04, "C5": -0.08, "C7": -0.42, "C8": -0.08, "C10": -0.42}, "work_function_eV": {"clean": 5.33, "with_it": 4.69}, "d_band_centre_of_the_bonded_atoms_when_clean_eV": -1.46, "moment_of_the_cell_μB": {"clean": 41.45, "with_it": 36.71}, "largest_move_of_a_slab_atom_Å": 0.15, "wavenumbers_cm-1": "226 228 296 331 415 416 438 439 471 512 520 521 587 636 637 770 777 778 859 1126 1127 1160 1185 1187 1297 1298 1299 3033 3034 3036", "poses_and_their_eV_above_it_on_the_structures_mesh": [["C to 3 Ni (×3); C to 1 Ni (×3)", 0.0], ["C to 3 Ni (×3); C to 1 Ni (×3)", 0.03], ["C to 3 Ni (×3); C to 1 Ni (×3)", 0.1]], "structure_Å": "C1 0.00 0.00 1.24; C2 0.03 -1.19 2.02; H3 -0.84 -1.49 2.62; C4 1.18 -2.09 2.00; C5 0.98 -3.55 2.02; H6 1.67 -4.15 2.62; C7 -0.04 -4.16 1.24; C8 2.55 -1.55 2.02; H9 2.72 -0.64 2.62; C10 3.59 -2.12 1.24; Ni(s) -0.13 -1.44 0.00; Ni(s) -1.30 0.77 0.15; Ni(s) 1.17 0.81 0.08; Ni(s) 1.27 -3.55 -0.01; Ni(s) -0.06 -5.67 0.15; Ni(s) -1.33 -3.56 0.08; Ni(s) 2.40 -1.29 0.00; Ni(s) 3.70 -3.54 0.09; Ni(s) 4.90 -1.38 0.15"}, "run_times": ["a search for a fragment's poses with the learned potential PET-MAD (74 atoms): 878 s on 16 vCPUs (Intel Xeon).", "relaxations with a learned potential, and not DFT (74 atoms): 17 s on one shared H100.", "rev-vdW-DF2 relaxation of a slab, 5 runs (64 to 74 atoms): 78 to 417 s each on 16 vCPUs (AMD EPYC, Intel Xeon).", "rev-vdW-DF2 single point on a slab, with a search for lower electronic states, 3 runs (64 to 74 atoms): 145 to 194 s each on 16 vCPUs (AMD EPYC, Intel Xeon).", "r²SCAN+rVV10 single point on a slab, with a search for lower electronic states, 2 runs (64 to 74 atoms): 419 to 550 s each on 16 vCPUs (AMD EPYC, Intel Xeon).", "optB88-vdW single point on a slab, with a search for lower electronic states, 2 runs (64 to 74 atoms): 158 to 269 s each on 16 vCPUs (AMD EPYC).", "RPBE single point on a slab, with a search for lower electronic states, 2 runs (64 to 74 atoms): 122 to 316 s each on 16 vCPUs (AMD EPYC, Intel Xeon).", "rev-vdW-DF2 force constants of an adsorbate by finite differences in the DFT code, 2 runs (74 atoms): 629 to 2,351 s each on 16 vCPUs (AMD EPYC, Intel Xeon)."]}